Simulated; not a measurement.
{"step": "Al(CH3CH(CH2)CH3)2(Cp)* → Al(CH3CH(CH2)CH3)(Cp)* + CH3CH(CH2)CH3*", "abbreviations": {"CH3CH(CH2)CH3": "isobutyl, C4H9", "Cp": "cyclopentadienyl, C5H5"}, "face": "Al₃Ti(110)", "about": "Part of a network of reactions for the thermal atomic layer deposition of Al3Ti on itself. The slab was cut from the crystal at rev-vdW-DF2's lattice (a = 3.833, c = 8.610 Å), and is 8.1 Å thick, with its lowest 57% of atoms held and Al outermost. In rev-vdW-DF2 it had the lowest surface energy of 23 endings of 9 low-index faces that aren't polar, each in its smallest cell, at chemical potentials midway between those of the film's equilibria with its two neighbouring solids. In rev-vdW-DF2's tests of this slab with Cl, CO and an adatom, a finer k-mesh than the energies' moved an energy of adsorption by up to 0.03 eV (1.9%), a wider cell (where the site was the same) by 0.007 eV (0.5%), and more held layers by 0.07 eV (4.5%), where the percentages are of those energies' mean size.", "method": "Plane-wave PAW DFT in our DFT code. rev-vdW-DF2 made the structures and vibrations, from starts that learned potentials proposed, and r²SCAN+rVV10, optB88-vdW and RPBE are single points on those structures. optB88-vdW is close kin to rev-vdW-DF2, so their agreement shows little, and RPBE has no dispersion, so it binds large fragments too weakly. A star marks what is adsorbed. Each fragment is alone in its cell on a clean face, where a film that grows is crowded and rough. Energies are electronic, with no zero-point energy unless they say so. The slab is Al88Ti24, with its lowest 64 atoms held, in a cell of 1.87 nm² by 30 Å, with a dipole correction. Its k-mesh is 2×2 shifted for structures and 2×2 shifted for energies, which are extrapolated from a Gaussian smearing of 0.2 eV. Each energy had a search for lower electronic states. rev-vdW-DF2's also tested for a magnet, and the other methods have spin only where it found one. Wavenumbers are with the slab held still, so by the reduced mass the stretch of a bond to one of its atoms is too low, by up to about half where that atom is much the lighter. Reactants and products are each at their lowest found, and apart, from runs that aren't among those timed here. Free molecules and solids were relaxed in rev-vdW-DF2 too, in cells and meshes of their own, and each method has one cutoff for them and the slab. Atoms count as bonded within 1.22 times the sum of their covalent radii plus 0.1 Å, and hollows of different stacking aren't told apart.", "search": "The learned potential PET-MAD began 18 scans and 40 guesses with the bonds half made, and refined the lowest, which it also tried at 24 other places. Another learned potential climbed from 32 copies of the lowest tops. DFT tried 2 of the lowest paths, and a lower one may exist. Moves between sites and conformers are taken to be faster than the step. One calculator jumped between all these structures, which is the likely cause of any warning on its trajectory's energy.", "known_errors": ["Against 15 barriers of small molecules on Ru, Rh, Ir and NiAl, derived from measurements (three are those of functionals that match molecular beams, one of them RPBE), the mean absolute error was 0.41 eV (46% of the mean size) in rev-vdW-DF2, 0.50 (55%) in r²SCAN+rVV10, 0.35 (39%) in optB88-vdW and 0.16 (18%) in RPBE. On average rev-vdW-DF2 put the 7 from the gas 0.56 eV (77%) too low, the 5 splittings on the surface 0.29 eV (31%) too low and the 3 recombinations 0.28 eV (22%) too high. In rev-vdW-DF2, 29 differences between them of over 0.2 eV (0.87 on average) were 58% off, and 86% had the right sign. So rev-vdW-DF2 missed our pass mark (0.2 eV and 25%, with differences under 50% off and 85% right in sign). RPBE met it. Trends between faces are barely tested. No measured case had a halogen, a precursor or a large ligand, or was on Mo or a silicide.", "In all 26 whole reactions that were checked against tabulated enthalpies (of metal halides, carbonyls and RuO₄), all four methods put the way from the gaseous precursor to the film too far uphill, by a mean 1.6 to 1.9 eV a molecule (47% to 57% of the mean size). Their spread doesn't show this error, and how it's shared among the steps is unknown.", "A random 162 steps were searched again on PET-MAD alone, about three times as hard and from another seed. In rev-vdW-DF2 its top was over 0.1 eV lower (about 14% of a typical barrier) in 24, and that much higher in 11. Only 10 of the lower ones were converged saddles that lead to the products, and those were at most 0.5 eV lower.", "As a test of the program alone, VASP made r²SCAN+rVV10 single points on the same structures for 1099 steps of smaller fragments without spin. Its barriers differed from our DFT code's by a mean 0.004 eV (0.6% of their mean size), and by at most 0.03."], "outcome": "On the lowest proposed path DFT couldn't converge this step's saddle, so the barrier is only an estimate, which may be too high or too low. The top is no stationary point: DFT relaxed it with its reacting coordinates held where PET-MAD's path was highest, and with springs on any other bond within the adsorbate that was about to part. Its distances from the slab were held too, as a first relaxation slid away from that point or was otherwise unsound. ", "reaction_energy_eV": {"rev-vdW-DF2": -0.75, "optB88-vdW": -0.63, "RPBE": -0.37, "signs": "agree"}, "in_rev-vdW-DF2": {"apart": {"Al(CH3CH(CH2)CH3)2(Cp)*": "no bond to the slab", "Al(CH3CH(CH2)CH3)(Cp)*": "Al to 3 Al and 1 Ti; C to 1 Al", "CH3CH(CH2)CH3*": "C to 1 Al"}, "at_the_top": {"bonds_to_the_slab_Å": {"Al1–Al(s)": [3.17], "C2–Al(s)": [2.44]}, "own_bonds_Å": {"Al1–C2": 1.94, "C2–C5": 1.54, "C5–C7": 1.53, "C5–C11": 1.53, "Al1–C15": 1.99, "C15–C18": 1.53, "C18–C20": 1.53, "C18–C24": 1.52, "Al1–C28": 2.51, "C28–C30": 1.39, "C30–C32": 1.43, "C32–C34": 1.38, "Al1–C36": 2.05, "C28–C36": 1.47, "C34–C36": 1.46}, "bader_charge_e": -0.35, "bader_charges_e": {"Al1": 2.1, "C2": -0.8, "C5": 0.07, "C7": 0.02, "C11": 0.02, "C15": -0.67, "C18": 0.09, "C20": 0.02, "C24": 0.02, "C28": -0.16, "C30": -0.04, "C32": -0.04, "C34": -0.06, "C36": -0.55}, "work_function_eV": {"clean": 4.31, "with_it": 4.18}, "wavenumbers_cm-1": "47i 2 21 37 49 55 59 63 66 78 83 91 111 117 129 163 164 199 228 234 250 267 301 358 365 374 389 427 485 572 579 616 644 647 690 724 751 784 802 811 818 821 853 873 892 895 922 936 941 944 951 963 983 986 1013 1040 1060 1066 1105 1115 1132 1158 1159 1173 1178 1223 1232 1257 1290 1311 1320 1344 1348 1361 1363 1377 1380 1383 1399 1419 1426 1428 1435 1441 1444 1448 1450 1492 2634 2757 2830 2844 2876 2911 2918 2919 2925 2926 2981 2983 2988 2989 2991 2994 2997 2998 3010 3097 3111 3126 3143"}}, "notes": ["Whatever has over nine atoms other than H is in a wider cell than the rest. Each energy is taken against its own cell's clean slab.", "In RPBE the reactant lies above the free molecule at this structure, so that method's rates here mean little.", "No barrier was sought between the gas and its adsorbed state."], "run_times": ["a search for a fragment's poses with the learned potential PET-MAD (149 atoms): 2,159 s on 16 vCPUs (Intel Xeon).", "a search for a step's saddles with the learned potential PET-MAD (149 atoms): 2,791 s on 16 vCPUs (AMD EPYC).", "rev-vdW-DF2 search for a saddle and its ends in our DFT code, with the learned potential PET-MAD choosing the steps, 2 runs (149 atoms): 5,306 to 21,003 s each on 16 vCPUs (AMD EPYC, Intel Xeon).", "rev-vdW-DF2 relaxation of a slab in our DFT code (112 atoms): 39 s on 16 vCPUs (AMD EPYC).", "rev-vdW-DF2 single point on a slab in our DFT code, with a search for lower electronic states, 3 runs (112 to 149 atoms): 28 to 359 s each on 16 vCPUs (AMD EPYC).", "r²SCAN+rVV10 single point on a slab in our DFT code, with a search for lower electronic states, 2 runs (112 to 149 atoms): 76 to 465 s each on 16 vCPUs (AMD EPYC, Intel Xeon).", "optB88-vdW single point on a slab in our DFT code, with a search for lower electronic states, 2 runs (112 to 149 atoms): 32 to 136 s each on 16 vCPUs (AMD EPYC, Intel Xeon).", "RPBE single point on a slab in our DFT code, with a search for lower electronic states, 2 runs (112 to 149 atoms): 31 to 164 s each on 16 vCPUs (AMD EPYC, Intel Xeon).", "searches for saddles and their ends with a learned potential, and not DFT (149 atoms): 59 s on one shared H100.", "rev-vdW-DF2 relaxation of a held top in our DFT code, with the learned potential PET-MAD choosing the steps, 2 runs (149 atoms): 108 to 444 s each on 16 vCPUs (AMD EPYC, Intel Xeon).", "rev-vdW-DF2 force constants of an adsorbate by finite differences in our DFT code, 7 runs (149 atoms): 769 to 1,662 s each on 16 vCPUs (AMD EPYC, Intel Xeon)."]}